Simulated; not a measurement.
{"property": "adsorption energy", "adsorbate": "SiMe3Cl", "adsorbate_name": "chlorotrimethylsilane", "adsorbate_formula": "C3H9ClSi", "surface": "TiN(111), with a full layer of O in the places of the next N", "series": ["Adsorption of trimethylsilyl compounds, Me3SiX, on TiN(111), with a full layer of O in the places of the next N, changing the group X", "Adsorption of the methylchlorosilanes on TiN(111), with a full layer of O in the places of the next N, changing the number of Cl", "Adsorption of SiMe3Cl on TiN(111), changing how the surface is ended"], "definition": "The energy of the slab with one adsorbate, less those of the relaxed clean slab and the free adsorbate, so that a negative one means binding. It has no zero-point, thermal or spin–orbit term.", "method": "Plane-wave PAW DFT, with a dipole correction and Gaussian smearing of 0.2 eV, extrapolated to none. r²SCAN+rVV10 relaxed the slabs at a cutoff of 570 eV with a shifted 2×2 mesh, and their energies are single points with a shifted 3×3 mesh. rev-vdW-DF2 and vdW-DF2 each relaxed the lowest structure and its references again, with no search of its own (so a looser form may be lower in it) and with the slab scaled to its own lattice, at 510 eV (570 for vdW-DF2). The free adsorbate is in a box, at Γ with 0.01 eV of smearing, relaxed from a conformer that the learned potential OrbMol chose. The DFT code's cutoffs are the middle of a smooth edge, and its single points have its search for lower electronic states. The slab's runs have no spin.", "slab": "The slab was cut from the bulk crystal, with 7 atomic layers, of which 4 are Ti. The lowest 3 are held at the bulk's places. A held layer of O covers its back. Its cell has 48 Ti, 36 N and 24 O, and one adsorbate on one side, which is 1.08 per nm².", "search": "The learned potential PET-MAD with D3 and another learned potential proposed poses from 240 starts and 48 further moves. DFT took a few steps in 10 trials, and went on to relax 4. The search was for the whole molecule, and didn't look for its reactions, whose products may lie much lower. Starts were put in contact, so a barrier may lie between the gas and a structure here.", "known_errors": "This sort of face wasn't checked against measurements. On others r²SCAN+rVV10 mostly bound small adsorbates too strongly, with mean errors of 23% for atoms, radicals and CO on bare metals, 31% for other molecules there and 41% on bare conducting compounds. Against the RPA on its own structures, on Cu, Ru, Mo and TiN, r²SCAN+rVV10 bound molecules more strongly by 0.42 eV on average (44%, in 38 cases), and atoms and radicals by 0.45 eV (12%, in 17). rev-vdW-DF2 did so by 21% and 13%. In 70 random cases, two searches that were at least as thorough as this one differed by over 0.05 eV in five (by up to 1.2 eV, or about 50%), and in a sixth only one of them found a minimum with the molecule whole. So a lower structure is missed in a few per cent or more. In 25 cases, 1.3 to 2 times the area moved the energy by 0.02 eV on average (1%), and 0.19 at most. On ten metallic faces two more held layers moved CO's and O's energies by 0.06 eV on average (2%), and by 0.13 at most.", "notes": ["The full, ordered layer is an idealised ending."], "adsorption_energy_eV": {"r²SCAN+rVV10": -0.4, "rev-vdW-DF2": -0.35, "vdW-DF2": -0.39}, "agreement": "The 3 functionals agree on the sign. They span 0.05 eV, or 13% of r²SCAN+rVV10's value.", "in_r²SCAN+rVV10": {"geometry": {"about": "A bond here is a distance within 0.4 Å of the sum of two covalent radii, or 0.3 Å with H.", "binding": "No atom of it is within bonding distance of the surface, and it has no ordinary hydrogen bond.", "pair_that_comes_nearest_to_a_bond_ang": {"adsorbate Cl to surface Ti": 4.13}, "height_of_its_lowest_Cl_over_the_outermost_O_ang": 2.92, "largest_move_in_the_slab_but_for_H_ang": {"Ti": 0.02}, "shortest_distance_to_its_periodic_images_ang": 6.1}, "parts_of_the_energy_eV": {"straining_the_slab": 0.0, "straining_the_adsorbate": 0.0, "between_its_periodic_images_without_the_slab": -0.01, "joining_the_two_in_those_shapes": -0.39}, "rVV10's_term_within_the_whole_eV": -0.33, "bader_charges_e": {"net_on_the_adsorbate's_atoms": 0.01}, "dipole_of_the_free_adsorbate_debye": 2.26, "work_function_clean_and_covered_eV": [5.64, 5.28], "d_band_centre_of_the_clean_site_from_the_fermi_level_eV": {"Ti": 0.69}, "structure": {"about": "In Å, from the slab's nearest atom, with z along the outward normal.", "cell_ang": [[10.347, 0.0, 0.0], [-5.174, 8.961, 0.0], [0.0, 0.0, 30.0]], "adsorbate": ["Si -1.65 -3.06 3.77", "C -0.77 -1.53 3.20", "H -1.22 -0.64 3.64", "H 0.29 -1.55 3.48", "H -0.83 -1.43 2.11", "C -1.53 -3.27 5.62", "H -2.02 -2.43 6.13", "H -2.01 -4.19 5.94", "H -0.49 -3.29 5.94", "C -3.42 -3.09 3.20", "H -3.91 -4.03 3.46", "H -3.98 -2.27 3.65", "H -3.47 -2.98 2.11", "Cl -0.68 -4.70 2.92"], "nearest_atoms_of_the_slab": ["O 0.00 0.00 0.00", "O -5.17 -2.99 0.00", "O -2.59 -1.49 0.00", "O -2.59 -4.48 0.00", "O 0.00 -2.98 0.00", "O 0.00 -5.98 -0.01", "Ti -1.72 0.01 -0.93", "Ti 0.87 -1.48 -0.93", "Ti -4.31 -4.47 -0.93", "Ti -4.30 -1.48 -0.93", "Ti -1.72 -2.98 -0.94"]}}, "as_the_other_functionals_relaxed_it": {"rev-vdW-DF2": {"lattice_longer_by_percent": 0.1, "distance_from_its_Cl_to_Ti_ang": 4.17}, "vdW-DF2": {"lattice_longer_by_percent": 2.5, "distance_from_its_Cl_to_Ti_ang": 4.1, "note": "Relaxed again without the adsorbate, its slab ended 0.02 eV below its first form in this functional, and its energies count from that lower one."}}, "orbital_levels_from_the_vacuum_eV": {"about": "An empty level within 1.2 eV of the vacuum is left out.", "r²SCAN+rVV10": {"free_adsorbate": {"highest_filled": -7.3}}}, "runs_below": "They are those on the slab with its adsorbate, and any that ran out of memory. The references' had like inputs, and are left out with their warnings. The first steps were stopped after six on purpose, which the DFT code can call a failure.", "run_times": ["relaxations with a learned potential, and not DFT (122 atoms): 27 s on one shared H100.", "search for poses with the learned potential PET-MAD-S 1.6.0 and D3 (122 atoms): 1,186 s on 16 vCPUs (AMD EPYC).", "r²SCAN+rVV10 first steps from several poses in the DFT code, 3 runs (122 atoms): 577 to 1,002 s each on 8 vCPUs (AMD EPYC).", "r²SCAN+rVV10 relaxation, 3 runs (122 atoms): 112 to 118 s each on 8 vCPUs (AMD EPYC).", "run in the DFT code that needed more memory, 2 runs: 558 to 702 s each on 8 vCPUs (AMD EPYC).", "r²SCAN+rVV10 single point (122 atoms): 351 s on 16 vCPUs (AMD EPYC).", "r²SCAN+rVV10 single point, 3 runs (122 atoms): 457 to 541 s each on 8 vCPUs (AMD EPYC).", "rev-vdW-DF2 relaxation (122 atoms): 549 s on 8 vCPUs (AMD EPYC).", "rev-vdW-DF2 single point (122 atoms): 174 s on 8 vCPUs (AMD EPYC).", "vdW-DF2 relaxation (122 atoms): 1,160 s on 8 vCPUs (AMD EPYC).", "vdW-DF2 single point (122 atoms): 215 s on 8 vCPUs (AMD EPYC)."]}